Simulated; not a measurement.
{"formula": "SrHI3O9", "space_group": "P2_1/c", "property": "relaxed structure and ground state", "method": {"name": "HSE06", "program": "VASP 6.6.1", "in_general": "The crystal is relaxed with density functional theory in VASP, a plane-wave PAW code, using HSE06, a hybrid functional with a quarter of exact exchange at short range, with spin. DFT starts from a learned potential's guess (PET-MAD or PET-OMat) where that lies near the starting structure, and from the starting structure too where the guess goes far. A few collinear magnetic orders are tried wherever a moment survives, and the relaxation keeps the starting symmetry unless such an order lowers it. All this is at 0 K, for perfectly ordered crystals, without zero-point energy, spin–orbit coupling, a Hubbard U or long-range dispersion forces. VASP gives the energies, forces and stresses, and our own optimiser moves the atoms and the cell, with the stress corrected for the finite cutoff."}, "structure": {"cell": {"a": 7.115, "b": 16.361, "c": 7.429, "beta": 92.68}, "sites": [["Sr", "4e", 0.2324, 0.0466, 0.3689], ["H", "4e", 0.0634, 0.6311, 0.8287], ["I", "4e", 0.1475, 0.2318, 0.029], ["I", "4e", 0.2701, 0.5235, 0.3752], ["I", "4e", 0.3861, 0.6843, 0.8757], ["O", "4e", 0.1217, 0.5125, 0.1748], ["O", "4e", 0.1353, 0.1869, 0.2508], ["O", "4e", 0.1417, 0.164, 0.6061], ["O", "4e", 0.1784, 0.0541, 0.0155], ["O", "4e", 0.1873, 0.6115, 0.7876], ["O", "4e", 0.2278, 0.7482, 0.4795], ["O", "4e", 0.401, 0.2249, 0.0089], ["O", "4e", 0.4562, 0.6166, 0.0539], ["O", "4e", 0.4807, 0.0246, 0.8037]], "relaxed_in": "HSE06", "starting_structure": "a calculated one from the Open Quantum Materials Database", "before_relaxation": {"space_group": "P2_1/c", "cell": {"a": 6.987, "b": 15.782, "c": 7.273, "beta": 93.35}, "sites": [["Sr", "4e", 0.2431, 0.0421, 0.3818], ["H", "4e", 0.044, 0.6308, 0.8079], ["I", "4e", 0.1469, 0.2299, 0.0326], ["I", "4e", 0.2676, 0.5269, 0.3857], ["I", "4e", 0.3812, 0.6879, 0.8569], ["O", "4e", 0.1152, 0.5178, 0.1747], ["O", "4e", 0.1366, 0.1853, 0.27], ["O", "4e", 0.1562, 0.1611, 0.6247], ["O", "4e", 0.1704, 0.0576, 0.0233], ["O", "4e", 0.1725, 0.6124, 0.7589], ["O", "4e", 0.215, 0.7399, 0.4627], ["O", "4e", 0.4126, 0.218, 0.0163], ["O", "4e", 0.4408, 0.6156, 0.046], ["O", "4e", 0.4823, 0.0265, 0.8063]]}}, "values": {"volume_Å3_per_atom": 15.42, "density_g_per_cm3": 4.72, "formation_energy_eV_per_atom": -0.811, "magnetic_order": "none"}, "notes_on_the_results": {"notes": ["Relaxed SrHI₃O₉: space group P2_1/c, 56 atoms in the primitive cell, 15.42 Å³ per atom, 4.72 g/cm³", "Neighbours: Sr has 8 O at 2.54 to 2.72 Å [1 more O at 3.37 Å]. H has 1 O at 1.00 Å, and faces 1 O at 1.65 Å (O–H···O 179°). I1 has 4 O (3 at 1.80 to 1.82 and 1 at 2.46 Å) [IO₃ trigonal pyramid]. I2 has 3 O at 1.79 Å [IO₃ trigonal pyramid]. I3 has 4 O (2 at 1.78, 1 at 1.94 and 1 at 2.26 Å). O1 has 1 I at 1.79 Å and 2 Sr at 2.59 and 2.62 Å. O2 has 2 I at 1.81 and 2.46 Å and 1 Sr at 2.54 Å. O3 has 1 H at 1.65 Å on another atom, 1 I at 1.80 Å and 1 Sr at 2.71 Å. O4, O8 and O9 have 1 I at 1.78 to 1.79 Å and 1 Sr at 2.54 to 2.72 Å. O5 has 1 H at 1.00 Å, 1 I at 1.94 Å and 1 Sr at 2.67 Å. O6 has 1 I at 1.78 Å. O7 has 2 I at 1.82 and 2.26 Å (125° apart).", "Formation energy: −0.811 eV per atom, from fcc Sr (space group Fm-3m), H₂ molecules, solid I₂ (space group Cmce) and O₂ molecules.", "Magnetism: no moments.", "r²SCAN had relaxed the crystal to 14.98 Å³ per atom.", "Band gap (HSE06): no result, since the search for the band edges couldn't be completed."]}, "run_times": {"this_calculation": ["The learned potential PET-MAD, first guess at the structure, which DFT may not use (56 atoms): 27 s on 4 vCPUs (AMD EPYC).", "The learned potential PET-OMat, finite-difference Hessian to precondition DFT's relaxation, 2 runs (56 atoms): 19 to 29 s each on 4 vCPUs.", "Our DFT code, r²SCAN relaxation, 2 runs (56 atoms): 43 s (2 k-points, 8 steps) and 4.0 min (24 k-points, 11 steps) on 16 vCPUs (Intel Xeon)."]}}